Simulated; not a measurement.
{"formula": "CuGaTeSe", "space_group": "I2_12_12_1", "property": "second-order optical susceptibility", "method": {"name": "r²SCAN perturbation theory to third order, for the electrons at low frequency with the ions held, on the structure from r²SCAN+rVV10", "program": "The DFT code, with our own scripts for the figures over directions", "known_error": "The error of these figures isn't known, since our tests against measurement counted no such run."}, "notes": ["The response has local fields but no excitons, and keeps r²SCAN's own gap, which is about 0.6 eV on its k-mesh, though a mesh can miss the band edges.", "Copper's filled 3d levels lie too high in r²SCAN, which often makes the gap far too narrow, so the electrons' response may be several times too large.", "A direction in square brackets is a lattice vector's.", "The values leave out spin–orbit coupling.", "The remaining notes are on the crystal's structure and ground state.", "r²SCAN+rVV10 puts Cu's and Ag's filled d levels too high, so such a compound's gap is typically 0.6 to 1.1 eV too narrow, and can close.", "With spin–orbit coupling a gap in r²SCAN+rVV10 is usually too narrow, so it needn't be nearer the real one than the gap without."], "caution": "Some of these results are doubtful; see the notes after them.", "values": {"powder_d_pm_per_V": null, "largest_d_with_pump_and_harmonic_polarised_alike_pm_per_V": null}, "structure": {"cell": {"a": 5.789, "b": 5.816, "c": 11.484}, "sites": [["Cu", "4c", 0, 0.25, 0.1121], ["Ga", "4c", 0, 0.25, 0.6184], ["Te", "4a", 0.7656, 0, 0.25], ["Se", "4b", 0.25, 0.0001, 0]], "relaxed_in": "r²SCAN+rVV10", "starting_structure": "a calculated one from the Materials Project"}, "ground_state": {"method": "r²SCAN+rVV10", "program": "dft", "energy_above_hull_meV_per_atom": 24, "magnetic_order": "none"}, "notes_on_the_results": {"notes": ["This run failed a check, so its figures are only in these notes, as calculated, and aren't given as values. In r²SCAN+rVV10 the least direct gap is only 0.56 eV, under our limit of 0.7 eV, below which a response of third order depends strongly on the gap, and may not be converged.", "d = χ⁽²⁾/2 in pm/V, with x, y and z along a, b and c: d₁₄ = +125, and symmetry gives the rest.", "Kurtz and Perry's root mean square over orientations, as for a powder, is 106 pm/V. With the pump and its harmonic polarised alike, d reaches 144 pm/V, along [221].", "The electrons' refractive index at low frequency is 3.297 for light polarised along a, 3.260 along b and 3.278 along c. Miller's ratio, the powder's d over the cube of the mean susceptibility of 9.75, is 0.114 pm/V. The run bounds its own numerical error at 0.05 pm/V in an entry of d."]}, "run_times": {"this_property": ["r²SCAN DFPT Raman tensors and χ⁽²⁾ with their ground state (8 atoms, 4×4×4 k-mesh, 9×9×9 k-mesh for the density and further k-points of its own for the field's response): 15 min on 16 vCPUs (AMD EPYC)."]}}